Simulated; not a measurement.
{"formula": "AgBO2", "space_group": "I-42d", "property": "elastic stiffness", "method": {"name": "r²SCAN, from the stresses under strains of about 1% with the atoms relaxed, at 0 K", "program": "dft", "known_error": "In our tests of r²SCAN on semiconductors and insulators without moments, the bulk modulus was typically 6% from the measured one (167 crystals), and the shear modulus 4%, mostly too high (57)."}, "notes": ["The constants are the independent ones, in Voigt's notation, with x along a and y in the plane of a and b.", "The first three moduli are a polycrystal's, as Hill's means of Reuss's and Voigt's bounds, and they give the sound speeds and the Debye temperature. The hydrostatic bulk modulus is a single crystal's, in the limit of zero pressure. The minimum conductivity is Cahill's estimate of what vibrations alone would carry in the same solid fully disordered, at high temperature, and isn't the crystal's.", "An elastically stable crystal can still have unstable vibrations.", "The remaining notes are on the crystal's structure and ground state.", "r²SCAN puts Cu's and Ag's filled d levels too high, so such a compound's gap is typically 0.8 to 1.5 eV too narrow, and can close."], "caution": "The crystal's structure or ground state is in some doubt; see the notes after the results.", "structure": {"cell": {"a": 4.671, "c": 6.761}, "sites": [["Ag", "4a", 0, 0, 0], ["B", "4b", 0, 0, 0.5], ["O", "8d", 0.4108, 0.25, 0.125]], "relaxed_in": "r²SCAN", "starting_structure": "a guess, made by putting other elements into a known structure and scaling its cell"}, "values": {"bulk_modulus_GPa": 209, "shear_modulus_GPa": 87.0, "young_modulus_GPa": 229, "poisson_ratio": 0.32, "elastically_stable": true, "elastic_constants_GPa": {"C11": 347, "C12": 134, "C13": 163, "C33": 276, "C44": 95.9, "C66": 80.7}, "density_g_per_cm3": 6.79, "hydrostatic_bulk_modulus_GPa": 209, "bulk_modulus_bounds_GPa": [209, 210], "shear_modulus_bounds_GPa": [85.6, 88.5], "universal_anisotropy_index": 0.18, "bulk_over_shear_modulus": 2.4, "young_moduli_along_x_y_z_GPa": [245, 245, 166], "linear_compressibilities_along_x_y_z_per_TPa": [1.43, 1.43, 1.94], "longitudinal_sound_speed_km_per_s": 6.92, "transverse_sound_speed_km_per_s": 3.58, "mean_sound_speed_km_per_s": 4.01, "debye_temperature_K": 569, "minimum_lattice_thermal_conductivity_W_per_m_K": 1.8}, "ground_state": {"method": "r²SCAN", "program": "dft", "energy_above_hull_meV_per_atom": 133, "magnetic_order": "none"}, "notes_on_the_results": {"notes": ["The remaining notes are on the crystal's structure and ground state.", "The crystal's relaxation moved far from the starting structure.", "Another structure of this formula, one from the Materials Project in space group Pbcn, lies 133 meV per atom below the crystal."]}, "run_times": {"this_property": ["r²SCAN relaxation in a fixed cell for the elastic constants, 5 runs (8 atoms, 6×6×6 k-mesh): from 8 s (1 step) to 25 s (5 steps) on 4 vCPUs (AMD EPYC), summing to 93 s."]}}